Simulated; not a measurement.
{"formula": "BaAg5Se4", "space_group": "Immm", "property": "electric field gradients and quadrupole couplings", "method": {"name": "r²SCAN+rVV10", "program": "dft", "known_error": "In our tests on 74 crystals, 83 quadrupole couplings of various elements lay typically 10% from the measured ones, and within 25% four times in five, though small ones can be far off."}, "notes": ["The gradients are for atoms at rest. Vzz is the tensor's principal value of largest size. A coupling is the size of eQVzz/h, for the isotope's tabulated quadrupole moment Q (Stone, IAEA, INDC(NDS)-0833, 2021). A site's number counts its element's sites in the structure's order."], "values": {"sites": {"Ag1": {"Vzz_1e21_V_per_m2": 10.4, "asymmetry": 0.33}, "Ag2": {"Vzz_1e21_V_per_m2": 2.85, "asymmetry": 0.78}, "Ba": {"Vzz_1e21_V_per_m2": -3.47, "asymmetry": 0.59, "Vzz_axis": "along c (towards a neighbouring Se)", "isotope": "137Ba", "quadrupole_coupling_size_MHz": 19.8, "highest_NQR_line_MHz": 10.5}, "Se1": {"Vzz_1e21_V_per_m2": -3.05, "asymmetry": 0.05}, "Se2": {"Vzz_1e21_V_per_m2": -24.5, "asymmetry": 0.11}}}, "structure": {"cell": {"a": 4.242, "b": 8.012, "c": 14.261}, "sites": [["Ag", "2a", 0, 0, 0], ["Ag", "8l", 0, 0.2019, 0.32], ["Ba", "2d", 0.5, 0, 0.5], ["Se", "4h", 0, 0.2937, 0.5], ["Se", "4j", 0.5, 0, 0.2708]], "relaxed_in": "r²SCAN+rVV10", "starting_structure": "a calculated one from the Alexandria database"}, "ground_state": {"method": "r²SCAN+rVV10", "program": "dft", "energy_above_hull_meV_per_atom": 97, "magnetic_order": "none"}, "notes_on_the_results": {"notes": ["At Ag1, Ag2, Se1 and Se2, a coarser mesh of k-points may change the gradient by up to a quarter, or by 0.04 × 10²¹ V/m² where it is small."]}, "run_times": {"this_property": ["r²SCAN+rVV10 single point with electric field gradients, 2 runs (10 atoms): 22 s (960 k-points) and 50 s (1,600 k-points) on 16 vCPUs (Intel Xeon)."]}}